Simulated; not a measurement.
{"material": "amorphous Ba₂Sc₂O₅ on GaN", "family": "amorphous insulators on GaN and silicon carbide", "design": {"channel": "GaN", "host": "Ba", "guest": "Sc", "share": 0.5, "nitrogen": 0}, "what": "one periodic stack of amorphous Ba₂Sc₂O₅ and GaN(0001), with two interfaces", "formula": "Ba22Ga120Sc22H18N120O64", "method": "Quenched from the melt with the learned potential PET-MAD, and partly relaxed in r²SCAN with the channel's inner planes held. The barriers use this stack's line-up, HSE06 edges for the channel, and dielectric-dependent PBE0 edges for the vibrating glass. The channel is two mirrored halves, whose backs are capped with hydrogen and face each other across a gap.", "check_against_measurements": {"summary": "Barriers for holes were compared with 18 photoemission values from three groups, mostly of simple oxides on GaN. A change of insulator within one group's values was 0.63 eV off, against 1.03 eV for predicting no change, but among the metal oxides alone it was hardly better than predicting no change. Barriers for electrons failed the same check (1.6 eV off, no better than no change), and oxynitrides, the interface's own dipole and the other properties are unchecked.", "properties": {"barrier for holes": {"bar": "missed, with an error in a change of 0.63 eV, where 0.5 was allowed and predicting no change gives 1.03", "least_change_taken_as_resolved": "0.65 eV"}}, "failed": {"barrier for electrons": "an error in a change of 1.63 eV, against a bar of 0.50 and 1.60 for predicting no change"}}, "known_limit": "Against 12 measured cases on GaN and SiC, ten of this method's conduction edges were within about 0.8 eV, as often high as low. MgO's was about 3 eV too low, and that of an oxide of Al and Ti 1.5 eV too high. So a change in the barrier for electrons between insulators was no better than predicting none.", "caveats": ["By our own rule, a cell is partly crystallised if its cations' strongest Bragg peak is over half a perfect crystal's. Glassy ones have 0.15 to 0.4 of it, and some lie between.", "The hybrid's gaps of these glasses can miss those of real films by about 2 eV either way. Silica's is 9.9 eV against a measured 8.9 (Afanas'ev and Stesmans, 2000), and MgO's barriers on GaN are 2.3 eV for holes and 0.1 for electrons, against a measured 1.2 and 2.8 (Supardan and colleagues, 2019)."], "quench_ps": 13.8, "partly_crystallised": false, "strongest_bragg_peak_of_the_cations": 0.221, "barriers_ev": {"electrons": 1.444, "holes": 0.139}, "r2scan_gap_at_one_k_point_ev": 1.795, "largest_force_left_ev_angstrom": 0.07, "structure_from_learned_potential": {"lattice_angstrom": [[9.567, 5.524, 0.0], [-9.567, 5.524, 0.0], [0.0, 0.0, 50.123]], "sites_fractional": [["Ga", 0.9987, 0.4995, 0.5487], ["Ga", 0.1648, 0.8332, 0.5612], ["Ga", 0.9974, 0.9997, 0.561], ["Ga", 0.1666, 0.3366, 0.5617], ["Ga", 0.3357, 0.6693, 0.5607], ["Ga", 0.3329, 0.1662, 0.5525], ["Ga", 0.4971, 0.4988, 0.5612], ["Ga", 0.6663, 0.8326, 0.5598], ["Ga", 0.5037, 0.0011, 0.5625], ["Ga", 0.6676, 0.3355, 0.5623], ["Ga", 0.8378, 0.6712, 0.5607], ["Ga", 0.8288, 0.1641, 0.5606], ["N", 0.1678, 0.6683, 0.5465], ["N", 0.3351, 0.999, 0.5478], ["N", 0.1658, 0.1688, 0.5473], ["N", 0.3315, 0.4998, 0.5474], ["N", 0.5004, 0.836, 0.547], ["N", 0.5007, 0.3346, 0.5472], ["N", 0.6662, 0.664, 0.5477], ["N", 0.8327, 0.9999, 0.5469], ["N", 0.665, 0.1693, 0.5479], ["N", 0.8311, 0.5007, 0.5462], ["N", 0.0028, 0.8374, 0.5471], ["N", 0.9984, 0.3303, 0.5468], ["Ga", 0.1706, 0.6702, 0.507], ["Ga", 0.3343, 0.998, 0.5078], ["Ga", 0.1645, 0.1666, 0.5076], ["Ga", 0.3333, 0.5001, 0.5086], ["Ga", 0.5007, 0.8342, 0.5084], ["Ga", 0.5022, 0.3358, 0.5076], ["Ga", 0.6665, 0.6667, 0.5086], ["Ga", 0.8328, 0.9993, 0.5082], ["Ga", 0.666, 0.1668, 0.5089], ["Ga", 0.8294, 0.5001, 0.507], ["Ga", 0.0003, 0.834, 0.5084], ["Ga", 0.9997, 0.3293, 0.507], ["N", 0.0, 0.5, 0.4952], ["N", 0.1667, 0.8333, 0.4952], ["N", 0.0, 0.0, 0.4952], ["N", 0.1667, 0.3333, 0.4952], ["N", 0.3333, 0.6667, 0.4952], ["N", 0.3333, 0.1667, 0.4952], ["N", 0.5, 0.5, 0.4952], ["N", 0.6667, 0.8333, 0.4952], ["N", 0.5, 0.0, 0.4952], ["N", 0.6667, 0.3333, 0.4952], ["N", 0.8333, 0.6667, 0.4952], ["N", 0.8333, 0.1667, 0.4952], ["Ga", 0.0, 0.5, 0.4561], ["Ga", 0.1667, 0.8333, 0.4561], ["Ga", 0.0, 0.0, 0.4561], ["Ga", 0.1667, 0.3333, 0.4561], ["Ga", 0.3333, 0.6667, 0.4561], ["Ga", 0.3333, 0.1667, 0.4561], ["Ga", 0.5, 0.5, 0.4561], ["Ga", 0.6667, 0.8333, 0.4561], ["Ga", 0.5, 0.0, 0.4561], ["Ga", 0.6667, 0.3333, 0.4561], ["Ga", 0.8333, 0.6667, 0.4561], ["Ga", 0.8333, 0.1667, 0.4561], ["N", 0.1667, 0.6667, 0.4434], ["N", 0.3333, 1.0, 0.4434], ["N", 0.1667, 0.1667, 0.4434], ["N", 0.3333, 0.5, 0.4434], ["N", 0.5, 0.8333, 0.4434], ["N", 0.5, 0.3333, 0.4434], ["N", 0.6667, 0.6667, 0.4434], ["N", 0.8333, 1.0, 0.4434], ["N", 0.6667, 0.1667, 0.4434], ["N", 0.8333, 0.5, 0.4434], ["N", 0.0, 0.8333, 0.4434], ["N", 1.0, 0.3333, 0.4434], ["Ga", 0.1667, 0.6667, 0.4043], ["Ga", 0.3333, 1.0, 0.4043], ["Ga", 0.1667, 0.1667, 0.4043], ["Ga", 0.3333, 0.5, 0.4043], ["Ga", 0.5, 0.8333, 0.4043], ["Ga", 0.5, 0.3333, 0.4043], ["Ga", 0.6667, 0.6667, 0.4043], ["Ga", 0.8333, 1.0, 0.4043], ["Ga", 0.6667, 0.1667, 0.4043], ["Ga", 0.8333, 0.5, 0.4043], ["Ga", 0.0, 0.8333, 0.4043], ["Ga", 1.0, 0.3333, 0.4043], ["N", 0.0, 0.5, 0.3916], ["N", 0.1667, 0.8333, 0.3916], ["N", 0.0, 0.0, 0.3916], ["N", 0.1667, 0.3333, 0.3916], ["N", 0.3333, 0.6667, 0.3916], ["N", 0.3333, 0.1667, 0.3916], ["N", 0.5, 0.5, 0.3916], ["N", 0.6667, 0.8333, 0.3916], ["N", 0.5, 0.0, 0.3916], ["N", 0.6667, 0.3333, 0.3916], ["N", 0.8333, 0.6667, 0.3916], ["N", 0.8333, 0.1667, 0.3916], ["Ga", 0.0, 0.5, 0.3525], ["Ga", 0.1667, 0.8333, 0.3525], ["Ga", 0.0, 0.0, 0.3525], ["Ga", 0.1667, 0.3333, 0.3525], ["Ga", 0.3333, 0.6667, 0.3525], ["Ga", 0.3333, 0.1667, 0.3525], ["Ga", 0.5, 0.5, 0.3525], ["Ga", 0.6667, 0.8333, 0.3525], ["Ga", 0.5, 0.0, 0.3525], ["Ga", 0.6667, 0.3333, 0.3525], ["Ga", 0.8333, 0.6667, 0.3525], ["Ga", 0.8333, 0.1667, 0.3525], ["N", 0.1667, 0.6667, 0.3397], ["N", 0.3333, 1.0, 0.3397], ["N", 0.1667, 0.1667, 0.3397], ["N", 0.3333, 0.5, 0.3397], ["N", 0.5, 0.8333, 0.3397], ["N", 0.5, 0.3333, 0.3397], ["N", 0.6667, 0.6667, 0.3397], ["N", 0.8333, 1.0, 0.3397], ["N", 0.6667, 0.1667, 0.3397], ["N", 0.8333, 0.5, 0.3397], ["N", 0.0, 0.8333, 0.3397], ["N", 1.0, 0.3333, 0.3397], ["H", 0.3333, 1.0, 0.3194], ["H", 0.1667, 0.1667, 0.3194], ["H", 0.3333, 0.5, 0.3194], ["H", 0.5, 0.8333, 0.3194], ["H", 0.6667, 0.6667, 0.3194], ["H", 0.6667, 0.1667, 0.3194], ["H", 0.8333, 0.5, 0.3194], ["H", 0.0, 0.8333, 0.3194], ["H", 1.0, 0.3333, 0.3194], ["Ga", 0.0049, 0.4971, 0.9971], ["Ga", 0.1667, 0.8361, 0.9984], ["Ga", 0.0036, 0.0075, 0.0003], ["Ga", 0.1725, 0.3381, 0.9984], ["Ga", 0.3383, 0.6689, 0.0085], ["Ga", 0.3393, 0.1698, 0.9989], ["Ga", 0.5095, 0.5064, 0.997], ["Ga", 0.6713, 0.8331, 0.9987], ["Ga", 0.4949, 0.9936, 0.999], ["Ga", 0.6662, 0.3322, 0.0086], ["Ga", 0.8367, 0.6751, 0.9974], ["Ga", 0.8334, 0.1659, 0.9999], ["N", 0.1672, 0.6672, 0.0116], ["N", 0.3328, 1.0, 0.0127], ["N", 0.175, 0.174, 0.0122], ["N", 0.3409, 0.5019, 0.0125], ["N", 0.5058, 0.8355, 0.0138], ["N", 0.5018, 0.3385, 0.0132], ["N", 0.671, 0.6675, 0.0126], ["N", 0.8329, 0.001, 0.013], ["N", 0.6629, 0.162, 0.0128], ["N", 0.8376, 0.5027, 0.0106], ["N", 0.0018, 0.8356, 0.0124], ["N", 0.0026, 0.3336, 0.0124], ["Ga", 0.1645, 0.6671, 0.0521], ["Ga", 0.3329, 0.0, 0.0513], ["Ga", 0.1677, 0.1675, 0.0513], ["Ga", 0.3342, 0.4973, 0.0522], ["Ga", 0.5036, 0.836, 0.0528], ["Ga", 0.4973, 0.3339, 0.0525], ["Ga", 0.6672, 0.6667, 0.0511], ["Ga", 0.8334, 0.9997, 0.0516], ["Ga", 0.6663, 0.1635, 0.0526], ["Ga", 0.8367, 0.5038, 0.0518], ["Ga", 0.0001, 0.8339, 0.0513], ["Ga", 0.0007, 0.3333, 0.0512], ["N", 0.0, 0.5, 0.0646], ["N", 0.1667, 0.8333, 0.0646], ["N", 0.0, 0.0, 0.0646], ["N", 0.1667, 0.3333, 0.0646], ["N", 0.3333, 0.6667, 0.0646], ["N", 0.3333, 0.1667, 0.0646], ["N", 0.5, 0.5, 0.0646], ["N", 0.6667, 0.8333, 0.0646], ["N", 0.5, 0.0, 0.0646], ["N", 0.6667, 0.3333, 0.0646], ["N", 0.8333, 0.6667, 0.0646], ["N", 0.8333, 0.1667, 0.0646], ["Ga", 0.0, 0.5, 0.1036], ["Ga", 0.1667, 0.8333, 0.1036], ["Ga", 0.0, 0.0, 0.1036], ["Ga", 0.1667, 0.3333, 0.1036], ["Ga", 0.3333, 0.6667, 0.1036], ["Ga", 0.3333, 0.1667, 0.1036], ["Ga", 0.5, 0.5, 0.1036], ["Ga", 0.6667, 0.8333, 0.1036], ["Ga", 0.5, 0.0, 0.1036], ["Ga", 0.6667, 0.3333, 0.1036], ["Ga", 0.8333, 0.6667, 0.1036], ["Ga", 0.8333, 0.1667, 0.1036], ["N", 0.1667, 0.6667, 0.1164], ["N", 0.3333, 1.0, 0.1164], ["N", 0.1667, 0.1667, 0.1164], ["N", 0.3333, 0.5, 0.1164], ["N", 0.5, 0.8333, 0.1164], ["N", 0.5, 0.3333, 0.1164], ["N", 0.6667, 0.6667, 0.1164], ["N", 0.8333, 1.0, 0.1164], ["N", 0.6667, 0.1667, 0.1164], ["N", 0.8333, 0.5, 0.1164], ["N", 0.0, 0.8333, 0.1164], ["N", 1.0, 0.3333, 0.1164], ["Ga", 0.1667, 0.6667, 0.1554], ["Ga", 0.3333, 1.0, 0.1554], ["Ga", 0.1667, 0.1667, 0.1554], ["Ga", 0.3333, 0.5, 0.1554], ["Ga", 0.5, 0.8333, 0.1554], ["Ga", 0.5, 0.3333, 0.1554], ["Ga", 0.6667, 0.6667, 0.1554], ["Ga", 0.8333, 1.0, 0.1554], ["Ga", 0.6667, 0.1667, 0.1554], ["Ga", 0.8333, 0.5, 0.1554], ["Ga", 0.0, 0.8333, 0.1554], ["Ga", 1.0, 0.3333, 0.1554], ["N", 0.0, 0.5, 0.1682], ["N", 0.1667, 0.8333, 0.1682], ["N", 0.0, 0.0, 0.1682], ["N", 0.1667, 0.3333, 0.1682], ["N", 0.3333, 0.6667, 0.1682], ["N", 0.3333, 0.1667, 0.1682], ["N", 0.5, 0.5, 0.1682], ["N", 0.6667, 0.8333, 0.1682], ["N", 0.5, 0.0, 0.1682], ["N", 0.6667, 0.3333, 0.1682], ["N", 0.8333, 0.6667, 0.1682], ["N", 0.8333, 0.1667, 0.1682], ["Ga", 0.0, 0.5, 0.2073], ["Ga", 0.1667, 0.8333, 0.2073], ["Ga", 0.0, 0.0, 0.2073], ["Ga", 0.1667, 0.3333, 0.2073], ["Ga", 0.3333, 0.6667, 0.2073], ["Ga", 0.3333, 0.1667, 0.2073], ["Ga", 0.5, 0.5, 0.2073], ["Ga", 0.6667, 0.8333, 0.2073], ["Ga", 0.5, 0.0, 0.2073], ["Ga", 0.6667, 0.3333, 0.2073], ["Ga", 0.8333, 0.6667, 0.2073], ["Ga", 0.8333, 0.1667, 0.2073], ["N", 0.1667, 0.6667, 0.22], ["N", 0.3333, 1.0, 0.22], ["N", 0.1667, 0.1667, 0.22], ["N", 0.3333, 0.5, 0.22], ["N", 0.5, 0.8333, 0.22], ["N", 0.5, 0.3333, 0.22], ["N", 0.6667, 0.6667, 0.22], ["N", 0.8333, 1.0, 0.22], ["N", 0.6667, 0.1667, 0.22], ["N", 0.8333, 0.5, 0.22], ["N", 0.0, 0.8333, 0.22], ["N", 1.0, 0.3333, 0.22], ["H", 0.3333, 1.0, 0.2404], ["H", 0.1667, 0.1667, 0.2404], ["H", 0.3333, 0.5, 0.2404], ["H", 0.5, 0.8333, 0.2404], ["H", 0.6667, 0.6667, 0.2404], ["H", 0.6667, 0.1667, 0.2404], ["H", 0.8333, 0.5, 0.2404], ["H", 0.0, 0.8333, 0.2404], ["H", 1.0, 0.3333, 0.2404], ["Ba", 0.3691, 0.9654, 0.6992], ["Sc", 0.3214, 0.655, 0.6689], ["O", 0.984, 0.1605, 0.8628], ["O", 0.3325, 0.9833, 0.6469], ["O", 0.9619, 0.0434, 0.7849], ["Ba", 0.0158, 0.5264, 0.6129], ["O", 0.2541, 0.2434, 0.7596], ["O", 0.4646, 0.9504, 0.9637], ["O", 0.9602, 0.6963, 0.7949], ["Ba", 0.7705, 0.0753, 0.7011], ["O", 0.6869, 0.5398, 0.9087], ["O", 0.8648, 0.6722, 0.5963], ["O", 0.1831, 0.6745, 0.6451], ["Sc", 0.0407, 0.3339, 0.8863], ["Sc", 0.306, 0.3458, 0.6258], ["O", 0.0032, 0.0154, 0.5971], ["O", 0.6426, 0.5067, 0.7001], ["O", 0.6561, 0.8259, 0.5965], ["O", 0.5554, 0.9687, 0.7984], ["Sc", 0.2987, 0.0256, 0.8817], ["O", 0.177, 0.0118, 0.918], ["O", 0.489, 0.8172, 0.6439], ["O", 0.6756, 0.366, 0.5977], ["Ba", 0.1513, 0.5363, 0.7358], ["O", 0.8202, 0.0666, 0.6463], ["O", 0.8839, 0.3212, 0.9093], ["O", 0.8222, 0.1786, 0.9637], ["O", 0.1776, 0.8247, 0.597], ["Sc", 0.0308, 0.0484, 0.8934], ["Ba", 0.8512, 0.7115, 0.8734], ["Sc", 0.0616, 0.216, 0.763], ["Ba", 0.5277, 0.431, 0.8422], ["O", 0.0082, 0.0239, 0.9646], ["Ba", 0.6604, 0.9805, 0.9305], ["Sc", 0.4506, 0.8406, 0.768], ["Sc", 0.4742, 0.0745, 0.8183], ["O", 0.5521, 0.2602, 0.7459], ["O", 0.8747, 0.4673, 0.7277], ["Ba", 0.0733, 0.9057, 0.6334], ["O", 0.438, 0.0229, 0.9106], ["Ba", 0.5593, 0.6418, 0.7343], ["O", 0.513, 0.0008, 0.5995], ["Ba", 0.8107, 0.4408, 0.7802], ["O", 0.8782, 0.8786, 0.9116], ["O", 0.1438, 0.9657, 0.7069], ["Ba", 0.6343, 0.2201, 0.8799], ["O", 0.5658, 0.8834, 0.7354], ["Ba", 0.34, 0.3233, 0.9267], ["O", 0.0662, 0.3747, 0.784], ["Ba", 0.1798, 0.1417, 0.8264], ["Sc", 0.6498, 0.6691, 0.9353], ["O", 0.1468, 0.327, 0.5981], ["O", 0.4283, 0.001, 0.8553], ["O", 0.3432, 0.5163, 0.6436], ["O", 0.5254, 0.5077, 0.9606], ["Ba", 0.2875, 0.643, 0.9386], ["Ba", 0.2018, 0.2114, 0.6956], ["Sc", 0.9943, 0.304, 0.9447], ["Ba", 0.9657, 0.6463, 0.6878], ["O", 0.161, 0.8419, 0.9614], ["O", 0.6374, 0.197, 0.6911], ["Ba", 0.7623, 0.4333, 0.9433], ["Sc", 0.4946, 0.6628, 0.6181], ["O", 0.0071, 0.4868, 0.9605], ["O", 0.2288, 0.6536, 0.8222], ["Sc", 0.985, 0.1538, 0.619], ["O", 0.4513, 0.2432, 0.8066], ["O", 0.1403, 0.1852, 0.6444], ["O", 0.099, 0.9623, 0.8658], ["Sc", 0.2535, 0.516, 0.8017], ["O", 0.4457, 0.3358, 0.6512], ["O", 0.6851, 0.2383, 0.8309], ["O", 0.2273, 0.6966, 0.6983], ["O", 0.6173, 0.5169, 0.7761], ["O", 0.8431, 0.6875, 0.9603], ["Sc", 0.4576, 0.3199, 0.7715], ["O", 0.3913, 0.6341, 0.7722], ["Sc", 0.3369, 0.0071, 0.9443], ["O", 0.3185, 0.4347, 0.8282], ["Sc", 0.7125, 0.5424, 0.6193], ["O", 0.2579, 0.9678, 0.8068], ["Ba", 0.4098, 0.69, 0.8633], ["O", 0.3862, 0.1824, 0.9634], ["O", 0.5206, 0.7095, 0.9139], ["Sc", 0.6745, 0.3549, 0.715], ["Sc", 0.1637, 0.7668, 0.8023], ["O", 0.838, 0.5251, 0.6452], ["O", 0.2089, 0.5161, 0.8939], ["O", 0.0114, 0.2178, 0.7254], ["Ba", 0.1299, 0.9506, 0.7572], ["Ba", 0.7613, 0.7605, 0.7974], ["O", 0.6571, 0.8133, 0.9631], ["Sc", 0.5214, 0.5145, 0.671], ["O", 0.3873, 0.2271, 0.8768], ["Ba", 0.5756, 0.2066, 0.6408], ["O", 0.6393, 0.6455, 0.6427], ["O", 0.6758, 0.7045, 0.8425], ["O", 0.3399, 0.6779, 0.5967], ["O", 0.4822, 0.4875, 0.5979], ["O", 0.0715, 0.2257, 0.9145], ["O", 0.1853, 0.3761, 0.9625], ["Ba", 0.814, 0.1142, 0.82], ["O", 0.2452, 0.7894, 0.7642], ["Sc", 0.004, 0.8794, 0.944], ["Sc", 0.3338, 0.8428, 0.6219], ["Sc", 0.6703, 0.9784, 0.6192], ["O", 0.3921, 0.5503, 0.6955], ["O", 0.8241, 0.1556, 0.597]]}, "structure_after_r2scan": {"lattice_angstrom": [[9.567, 5.524, 0.0], [-9.567, 5.524, 0.0], [0.0, 0.0, 50.123]], "sites_fractional": [["Ga", 0.9988, 0.4989, 0.5496], ["Ga", 0.1622, 0.8303, 0.5614], ["Ga", 0.9954, 0.997, 0.5613], ["Ga", 0.1647, 0.334, 0.5613], ["Ga", 0.3349, 0.6674, 0.5607], ["Ga", 0.3319, 0.1649, 0.5529], ["Ga", 0.4962, 0.4986, 0.5611], ["Ga", 0.6647, 0.8308, 0.5604], ["Ga", 0.5013, 0.9984, 0.5627], ["Ga", 0.6644, 0.3315, 0.5625], ["Ga", 0.8335, 0.6676, 0.5622], ["Ga", 0.8268, 0.1618, 0.5608], ["N", 0.1677, 0.6672, 0.5463], ["N", 0.333, 0.9969, 0.5479], ["N", 0.1641, 0.166, 0.5473], ["N", 0.3299, 0.4978, 0.5472], ["N", 0.4999, 0.8346, 0.547], ["N", 0.4994, 0.3335, 0.5471], ["N", 0.6652, 0.6635, 0.5478], ["N", 0.8311, 0.9982, 0.5471], ["N", 0.6631, 0.1664, 0.5478], ["N", 0.8301, 0.4987, 0.5468], ["N", 0.9986, 0.8329, 0.5475], ["N", 0.9965, 0.3286, 0.5468], ["Ga", 0.1703, 0.6699, 0.5073], ["Ga", 0.3342, 0.9977, 0.5081], ["Ga", 0.1643, 0.1662, 0.5078], ["Ga", 0.3332, 0.5, 0.5087], ["Ga", 0.5009, 0.8342, 0.5086], ["Ga", 0.5019, 0.3357, 0.5078], ["Ga", 0.6666, 0.6669, 0.5089], ["Ga", 0.8325, 0.999, 0.5086], ["Ga", 0.6657, 0.1663, 0.5091], ["Ga", 0.8295, 0.5002, 0.5076], ["Ga", 0.9993, 0.8332, 0.5089], ["Ga", 0.9993, 0.3293, 0.5073], ["N", 0.0, 0.5, 0.4952], ["N", 0.1667, 0.8333, 0.4952], ["N", 0.0, 0.0, 0.4952], ["N", 0.1667, 0.3333, 0.4952], ["N", 0.3333, 0.6667, 0.4952], ["N", 0.3333, 0.1667, 0.4952], ["N", 0.5, 0.5, 0.4952], ["N", 0.6667, 0.8333, 0.4952], ["N", 0.5, 0.0, 0.4952], ["N", 0.6667, 0.3333, 0.4952], ["N", 0.8333, 0.6667, 0.4952], ["N", 0.8333, 0.1667, 0.4952], ["Ga", 0.0, 0.5, 0.4561], ["Ga", 0.1667, 0.8333, 0.4561], ["Ga", 0.0, 0.0, 0.4561], ["Ga", 0.1667, 0.3333, 0.4561], ["Ga", 0.3333, 0.6667, 0.4561], ["Ga", 0.3333, 0.1667, 0.4561], ["Ga", 0.5, 0.5, 0.4561], ["Ga", 0.6667, 0.8333, 0.4561], ["Ga", 0.5, 0.0, 0.4561], ["Ga", 0.6667, 0.3333, 0.4561], ["Ga", 0.8333, 0.6667, 0.4561], ["Ga", 0.8333, 0.1667, 0.4561], ["N", 0.1667, 0.6667, 0.4434], ["N", 0.3333, 1.0, 0.4434], ["N", 0.1667, 0.1667, 0.4434], ["N", 0.3333, 0.5, 0.4434], ["N", 0.5, 0.8333, 0.4434], ["N", 0.5, 0.3333, 0.4434], ["N", 0.6667, 0.6667, 0.4434], ["N", 0.8333, 1.0, 0.4434], ["N", 0.6667, 0.1667, 0.4434], ["N", 0.8333, 0.5, 0.4434], ["N", 0.0, 0.8333, 0.4434], ["N", 1.0, 0.3333, 0.4434], ["Ga", 0.1667, 0.6667, 0.4043], ["Ga", 0.3333, 1.0, 0.4043], ["Ga", 0.1667, 0.1667, 0.4043], ["Ga", 0.3333, 0.5, 0.4043], ["Ga", 0.5, 0.8333, 0.4043], ["Ga", 0.5, 0.3333, 0.4043], ["Ga", 0.6667, 0.6667, 0.4043], ["Ga", 0.8333, 1.0, 0.4043], ["Ga", 0.6667, 0.1667, 0.4043], ["Ga", 0.8333, 0.5, 0.4043], ["Ga", 0.0, 0.8333, 0.4043], ["Ga", 1.0, 0.3333, 0.4043], ["N", 0.0, 0.5, 0.3916], ["N", 0.1667, 0.8333, 0.3916], ["N", 0.0, 0.0, 0.3916], ["N", 0.1667, 0.3333, 0.3916], ["N", 0.3333, 0.6667, 0.3916], ["N", 0.3333, 0.1667, 0.3916], ["N", 0.5, 0.5, 0.3916], ["N", 0.6667, 0.8333, 0.3916], ["N", 0.5, 0.0, 0.3916], ["N", 0.6667, 0.3333, 0.3916], ["N", 0.8333, 0.6667, 0.3916], ["N", 0.8333, 0.1667, 0.3916], ["Ga", 0.0, 0.5, 0.3525], ["Ga", 0.1667, 0.8333, 0.3525], ["Ga", 0.0, 0.0, 0.3525], ["Ga", 0.1667, 0.3333, 0.3525], ["Ga", 0.3333, 0.6667, 0.3525], ["Ga", 0.3333, 0.1667, 0.3525], ["Ga", 0.5, 0.5, 0.3525], ["Ga", 0.6667, 0.8333, 0.3525], ["Ga", 0.5, 0.0, 0.3525], ["Ga", 0.6667, 0.3333, 0.3525], ["Ga", 0.8333, 0.6667, 0.3525], ["Ga", 0.8333, 0.1667, 0.3525], ["N", 0.1667, 0.6667, 0.3397], ["N", 0.3333, 1.0, 0.3397], ["N", 0.1667, 0.1667, 0.3397], ["N", 0.3333, 0.5, 0.3397], ["N", 0.5, 0.8333, 0.3397], ["N", 0.5, 0.3333, 0.3397], ["N", 0.6667, 0.6667, 0.3397], ["N", 0.8333, 1.0, 0.3397], ["N", 0.6667, 0.1667, 0.3397], ["N", 0.8333, 0.5, 0.3397], ["N", 0.0, 0.8333, 0.3397], ["N", 1.0, 0.3333, 0.3397], ["H", 0.3333, 1.0, 0.3194], ["H", 0.1667, 0.1667, 0.3194], ["H", 0.3333, 0.5, 0.3194], ["H", 0.5, 0.8333, 0.3194], ["H", 0.6667, 0.6667, 0.3194], ["H", 0.6667, 0.1667, 0.3194], ["H", 0.8333, 0.5, 0.3194], ["H", 0.0, 0.8333, 0.3194], ["H", 1.0, 0.3333, 0.3194], ["Ga", 0.0017, 0.4958, 0.9968], ["Ga", 0.1647, 0.8356, 0.9983], ["Ga", 0.0026, 0.007, 0.0003], ["Ga", 0.1703, 0.3378, 0.9979], ["Ga", 0.3376, 0.6692, 0.0073], ["Ga", 0.3377, 0.1695, 0.9987], ["Ga", 0.508, 0.5057, 0.9972], ["Ga", 0.6707, 0.8336, 0.9988], ["Ga", 0.4932, 0.9936, 0.9987], ["Ga", 0.665, 0.3319, 0.008], ["Ga", 0.8347, 0.6743, 0.9975], ["Ga", 0.8323, 0.1645, 0.9997], ["N", 0.166, 0.6665, 0.0114], ["N", 0.331, 0.9996, 0.0127], ["N", 0.1738, 0.1743, 0.0122], ["N", 0.3392, 0.5018, 0.0124], ["N", 0.5044, 0.8357, 0.0137], ["N", 0.5006, 0.3375, 0.0132], ["N", 0.6695, 0.6673, 0.0128], ["N", 0.8328, 0.001, 0.0133], ["N", 0.6621, 0.162, 0.0127], ["N", 0.8362, 0.5025, 0.0109], ["N", 0.0005, 0.8352, 0.0126], ["N", 0.0009, 0.3331, 0.0124], ["Ga", 0.1645, 0.667, 0.0516], ["Ga", 0.3326, 1.0, 0.0511], ["Ga", 0.1676, 0.1678, 0.051], ["Ga", 0.334, 0.4976, 0.0518], ["Ga", 0.5031, 0.8357, 0.0524], ["Ga", 0.4973, 0.3338, 0.0522], ["Ga", 0.6672, 0.6667, 0.051], ["Ga", 0.8333, 0.9997, 0.0515], ["Ga", 0.6662, 0.1636, 0.0522], ["Ga", 0.8364, 0.5036, 0.0514], ["Ga", 0.9998, 0.8338, 0.0511], ["Ga", 0.0005, 0.3332, 0.051], ["N", 0.0, 0.5, 0.0646], ["N", 0.1667, 0.8333, 0.0646], ["N", 0.0, 0.0, 0.0646], ["N", 0.1667, 0.3333, 0.0646], ["N", 0.3333, 0.6667, 0.0646], ["N", 0.3333, 0.1667, 0.0646], ["N", 0.5, 0.5, 0.0646], ["N", 0.6667, 0.8333, 0.0646], ["N", 0.5, 0.0, 0.0646], ["N", 0.6667, 0.3333, 0.0646], ["N", 0.8333, 0.6667, 0.0646], ["N", 0.8333, 0.1667, 0.0646], ["Ga", 0.0, 0.5, 0.1036], ["Ga", 0.1667, 0.8333, 0.1036], ["Ga", 0.0, 0.0, 0.1036], ["Ga", 0.1667, 0.3333, 0.1036], ["Ga", 0.3333, 0.6667, 0.1036], ["Ga", 0.3333, 0.1667, 0.1036], ["Ga", 0.5, 0.5, 0.1036], ["Ga", 0.6667, 0.8333, 0.1036], ["Ga", 0.5, 0.0, 0.1036], ["Ga", 0.6667, 0.3333, 0.1036], ["Ga", 0.8333, 0.6667, 0.1036], ["Ga", 0.8333, 0.1667, 0.1036], ["N", 0.1667, 0.6667, 0.1164], ["N", 0.3333, 1.0, 0.1164], ["N", 0.1667, 0.1667, 0.1164], ["N", 0.3333, 0.5, 0.1164], ["N", 0.5, 0.8333, 0.1164], ["N", 0.5, 0.3333, 0.1164], ["N", 0.6667, 0.6667, 0.1164], ["N", 0.8333, 1.0, 0.1164], ["N", 0.6667, 0.1667, 0.1164], ["N", 0.8333, 0.5, 0.1164], ["N", 0.0, 0.8333, 0.1164], ["N", 1.0, 0.3333, 0.1164], ["Ga", 0.1667, 0.6667, 0.1554], ["Ga", 0.3333, 1.0, 0.1554], ["Ga", 0.1667, 0.1667, 0.1554], ["Ga", 0.3333, 0.5, 0.1554], ["Ga", 0.5, 0.8333, 0.1554], ["Ga", 0.5, 0.3333, 0.1554], ["Ga", 0.6667, 0.6667, 0.1554], ["Ga", 0.8333, 1.0, 0.1554], ["Ga", 0.6667, 0.1667, 0.1554], ["Ga", 0.8333, 0.5, 0.1554], ["Ga", 0.0, 0.8333, 0.1554], ["Ga", 1.0, 0.3333, 0.1554], ["N", 0.0, 0.5, 0.1682], ["N", 0.1667, 0.8333, 0.1682], ["N", 0.0, 0.0, 0.1682], ["N", 0.1667, 0.3333, 0.1682], ["N", 0.3333, 0.6667, 0.1682], ["N", 0.3333, 0.1667, 0.1682], ["N", 0.5, 0.5, 0.1682], ["N", 0.6667, 0.8333, 0.1682], ["N", 0.5, 0.0, 0.1682], ["N", 0.6667, 0.3333, 0.1682], ["N", 0.8333, 0.6667, 0.1682], ["N", 0.8333, 0.1667, 0.1682], ["Ga", 0.0, 0.5, 0.2073], ["Ga", 0.1667, 0.8333, 0.2073], ["Ga", 0.0, 0.0, 0.2073], ["Ga", 0.1667, 0.3333, 0.2073], ["Ga", 0.3333, 0.6667, 0.2073], ["Ga", 0.3333, 0.1667, 0.2073], ["Ga", 0.5, 0.5, 0.2073], ["Ga", 0.6667, 0.8333, 0.2073], ["Ga", 0.5, 0.0, 0.2073], ["Ga", 0.6667, 0.3333, 0.2073], ["Ga", 0.8333, 0.6667, 0.2073], ["Ga", 0.8333, 0.1667, 0.2073], ["N", 0.1667, 0.6667, 0.22], ["N", 0.3333, 1.0, 0.22], ["N", 0.1667, 0.1667, 0.22], ["N", 0.3333, 0.5, 0.22], ["N", 0.5, 0.8333, 0.22], ["N", 0.5, 0.3333, 0.22], ["N", 0.6667, 0.6667, 0.22], ["N", 0.8333, 1.0, 0.22], ["N", 0.6667, 0.1667, 0.22], ["N", 0.8333, 0.5, 0.22], ["N", 0.0, 0.8333, 0.22], ["N", 1.0, 0.3333, 0.22], ["H", 0.3333, 1.0, 0.2404], ["H", 0.1667, 0.1667, 0.2404], ["H", 0.3333, 0.5, 0.2404], ["H", 0.5, 0.8333, 0.2404], ["H", 0.6667, 0.6667, 0.2404], ["H", 0.6667, 0.1667, 0.2404], ["H", 0.8333, 0.5, 0.2404], ["H", 0.0, 0.8333, 0.2404], ["H", 1.0, 0.3333, 0.2404], ["Ba", 0.3249, 0.9298, 0.6982], ["Sc", 0.2897, 0.6262, 0.6691], ["O", 0.9424, 0.1376, 0.8648], ["O", 0.3142, 0.9664, 0.6469], ["O", 0.9166, 0.0081, 0.7849], ["Ba", 0.9823, 0.5101, 0.6136], ["O", 0.2056, 0.2086, 0.7588], ["O", 0.4593, 0.952, 0.9636], ["O", 0.9069, 0.6605, 0.7957], ["Ba", 0.7206, 0.0293, 0.7007], ["O", 0.6783, 0.5427, 0.9089], ["O", 0.8427, 0.6539, 0.5979], ["O", 0.1732, 0.6575, 0.6428], ["Sc", 0.0193, 0.3264, 0.8852], ["Sc", 0.3007, 0.3391, 0.6242], ["O", 0.998, 0.0075, 0.5972], ["O", 0.6063, 0.4766, 0.7012], ["O", 0.6541, 0.8225, 0.597], ["O", 0.4926, 0.92, 0.799], ["Sc", 0.2755, 0.0154, 0.8821], ["O", 0.1654, 0.0076, 0.9185], ["O", 0.482, 0.8123, 0.6439], ["O", 0.6642, 0.3506, 0.5979], ["Ba", 0.0958, 0.5006, 0.7354], ["O", 0.8144, 0.0588, 0.6463], ["O", 0.8683, 0.3096, 0.9098], ["O", 0.8185, 0.1718, 0.9637], ["O", 0.1655, 0.8143, 0.5969], ["Sc", 0.0104, 0.0444, 0.8941], ["Ba", 0.8105, 0.7137, 0.8721], ["Sc", 0.0108, 0.1797, 0.7628], ["Ba", 0.4783, 0.4177, 0.8398], ["O", 0.0086, 0.0233, 0.9648], ["Ba", 0.6494, 0.9758, 0.9296], ["Sc", 0.3927, 0.7982, 0.7675], ["Sc", 0.4242, 0.0396, 0.8176], ["O", 0.5191, 0.237, 0.7489], ["O", 0.8315, 0.4382, 0.7288], ["Ba", 0.0575, 0.8896, 0.6343], ["O", 0.4219, 0.012, 0.91], ["Ba", 0.4979, 0.5938, 0.7355], ["O", 0.5055, 0.9941, 0.5995], ["Ba", 0.7568, 0.3942, 0.7828], ["O", 0.8607, 0.875, 0.9133], ["O", 0.0933, 0.9271, 0.7044], ["Ba", 0.6091, 0.205, 0.877], ["O", 0.5099, 0.837, 0.7352], ["Ba", 0.3338, 0.3224, 0.9265], ["O", 0.0115, 0.3366, 0.783], ["Ba", 0.1309, 0.1082, 0.8248], ["Sc", 0.6422, 0.6695, 0.936], ["O", 0.1423, 0.3184, 0.5974], ["O", 0.3882, 0.9684, 0.8551], ["O", 0.3379, 0.5067, 0.6431], ["O", 0.525, 0.5034, 0.9612], ["Ba", 0.2689, 0.6423, 0.935], ["Ba", 0.1527, 0.1845, 0.696], ["Sc", 0.9862, 0.3012, 0.944], ["Ba", 0.9133, 0.6227, 0.6898], ["O", 0.1545, 0.8389, 0.9615], ["O", 0.5945, 0.1609, 0.6931], ["Ba", 0.7525, 0.4303, 0.9417], ["Sc", 0.4912, 0.6612, 0.6194], ["O", 0.9971, 0.4822, 0.9604], ["O", 0.1729, 0.6193, 0.8212], ["Sc", 0.9804, 0.147, 0.6191], ["O", 0.3985, 0.2095, 0.808], ["O", 0.1387, 0.1812, 0.6439], ["O", 0.0764, 0.9564, 0.8671], ["Sc", 0.1936, 0.4771, 0.8015], ["O", 0.46, 0.3415, 0.6453], ["O", 0.6424, 0.1992, 0.8275], ["O", 0.1819, 0.6582, 0.6969], ["O", 0.5571, 0.4804, 0.7799], ["O", 0.8393, 0.6856, 0.9607], ["Sc", 0.4082, 0.2854, 0.7726], ["O", 0.3285, 0.5923, 0.7718], ["Sc", 0.3276, 0.0041, 0.944], ["O", 0.2568, 0.3943, 0.828], ["Sc", 0.6819, 0.5182, 0.6209], ["O", 0.2087, 0.933, 0.8063], ["Ba", 0.3697, 0.699, 0.8582], ["O", 0.3808, 0.181, 0.9632], ["O", 0.5064, 0.702, 0.9157], ["Sc", 0.6343, 0.3221, 0.7166], ["Sc", 0.1104, 0.7323, 0.8011], ["O", 0.8085, 0.4971, 0.6464], ["O", 0.1779, 0.5195, 0.8912], ["O", 0.9581, 0.1743, 0.7251], ["Ba", 0.0847, 0.9197, 0.7555], ["Ba", 0.7182, 0.7311, 0.7951], ["O", 0.6576, 0.8167, 0.9635], ["Sc", 0.4973, 0.4944, 0.6707], ["O", 0.3787, 0.2183, 0.8772], ["Ba", 0.5637, 0.1885, 0.6419], ["O", 0.6291, 0.6377, 0.645], ["O", 0.6307, 0.7067, 0.8405], ["O", 0.3412, 0.6751, 0.5963], ["O", 0.481, 0.488, 0.5976], ["O", 0.0698, 0.2321, 0.9133], ["O", 0.1788, 0.3748, 0.9622], ["Ba", 0.755, 0.0567, 0.8211], ["O", 0.1901, 0.7542, 0.7628], ["Sc", 0.995, 0.8752, 0.9438], ["Sc", 0.3221, 0.8287, 0.6216], ["Sc", 0.6641, 0.9742, 0.6192], ["O", 0.3474, 0.5054, 0.6949], ["O", 0.8206, 0.1521, 0.5971]]}, "definitions": "The barrier for holes is the channel's valence edge less the insulator's, and that for electrons is the insulator's conduction edge less the channel's. By our own rule, the glass's valence edge passes over one filled level for every 20 anions, which in oxides usually puts it 0.2 to 0.7 eV under the highest, and with nitrogen can put it further. Its conduction edge passes over up to as many empty levels that are spread over fewer than ten atoms.", "run_times": ["r²SCAN and HSE06 on the channel's crystal (4 atoms): 11 s on 16 vCPUs (Intel Xeon).", "melt, quench and vibrations of the glass with PET-MAD, 6 runs (99 atoms): 822 to 1,920 s each on 4 vCPUs (AMD EPYC, Intel Xeon).", "r²SCAN relaxation of the glass in the DFT code, 6 runs (99 atoms): 348 to 1,163 s each on 16 vCPUs (Intel Xeon).", "levels of the glass in the DFT code, once with HSE06 and twice with dielectric-dependent PBE0, 6 runs (99 atoms): 363 to 711 s each on 16 vCPUs (AMD EPYC, Intel Xeon).", "melt and quench of the insulator on the channel with PET-MAD, 10 runs (276 atoms): 1,016 to 2,863 s each on 16 vCPUs (AMD EPYC, Intel Xeon).", "r²SCAN relaxation of the stack in the DFT code, 10 runs (366 atoms): 542 to 1,693 s each on 16 vCPUs (Intel Xeon)."]}